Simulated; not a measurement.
{"formula": "Ga4GeSb2Se", "space_group": "I-42m", "property": "large polarons", "method": {"name": "r²SCAN+rVV10, by Fröhlich's model and Feynman's solution of it, from the band masses, the Born charges and the vibrations at Γ, with the response to a field in r²SCAN", "program": "dft", "known_error": "In our tests on six simple semiconductors and halides, the electrons' coupling lay within 20% of the value that follows from measurements in five (listed by Devreese, arXiv:cond-mat/0004497) and was half of it in CuCl (whose measured phonon we took from memory), and holes, edges of d or f bands and compounds of Pb, Bi or Po weren't tested."}, "notes": ["Spin–orbit coupling is left out. Where an edge is made of the levels of Sb or Se, other than s levels, it can change that carrier's mass severalfold, and the other values change with the mass.", "Masses are in electron masses, at the polar phonons' energy from each band edge, and α is the Fröhlich coupling. The model leaves out short-range forces, which can trap a carrier whatever its α.", "Here k is in the reciprocal vectors of the cell that is given.", "The remaining notes are on the crystal's structure and ground state.", "The ground state's two gaps alone don't show whether spin–orbit coupling has inverted the bands.", "With spin–orbit coupling a gap in r²SCAN+rVV10 is usually too narrow, unless the bands are inverted, so it needn't be nearer the real one than the gap without."], "caution": "Some of these results are doubtful; see the notes after them.", "values": {"electron_frohlich_coupling": 0.048, "electron_polaron_binding_meV": 1.2, "electron_polaron_mass_m_e": 0.037, "hole_frohlich_coupling": 0.139, "hole_polaron_binding_meV": 3.5, "hole_polaron_mass_m_e": 0.3, "mean_longitudinal_polar_phonon_meV": 25}, "structure": {"cell": {"a": 5.921, "c": 11.854}, "sites": [["Ga", "8i", 0.2395, 0.2395, 0.1182], ["Ge", "2a", 0, 0, 0], ["Sb", "4d", 0, 0.5, 0.25], ["Se", "2b", 0, 0, 0.5]], "relaxed_in": "r²SCAN+rVV10", "starting_structure": "a calculated one from the Alexandria database"}, "ground_state": {"method": "r²SCAN+rVV10", "program": "dft", "energy_above_hull_meV_per_atom": 27, "magnetic_order": "none"}, "notes_on_the_results": {"notes": ["ε∞ is 14.43 and ε₀ is 17.2, and 1/ε∞ − 1/ε₀, as a mean over directions, is 0.0110. The longitudinal polar modes that screen most lie between 19 and 33 meV.", "Electrons, at Γ: the conductivity mass is 0.037, and α uses ⟨√m⟩² = 0.034. Summed over the polar modes, α is 0.05, and with a mean phonon of 25 meV the length √(ħ/2mω) is 66.8 Å. The polaron is bound by 1.2 meV, and its mass is 0.037. Another valley at the zone-boundary point k = (0.5, 0.5, 0), 0.05 eV further from the gap, is left out.", "Holes, at Γ: the conductivity mass is 0.29, and α uses ⟨√m⟩² = 0.29, over 2 bands. Summed over the polar modes, α is 0.14, and with a mean phonon of 25 meV the length √(ħ/2mω) is 22.9 Å. The polaron is bound by 3.5 meV, and its mass is 0.30. With the band's anisotropy, the coupling adds to the polaron's mass, to first order, as α = 0.18 would in a round band. By direction and band, the masses run from about 0.029 to 4.0 or more, so one mass stands for them only roughly.", "Each band within 0.12 eV of an edge is calculated out to 0.4 Å⁻¹ from it, and interpolated smoothly between the calculated directions. The conductivity mass is from the carriers' mean squared speed in those bands, by Boltzmann's weights. Their kT is set to two fifths of the phonons' energy, so that a parabolic band's current would be carried at that energy.", "For the coupling and the range of masses, a band is taken as a parabola in each direction, which understates α and the polaron's mass where it flattens further out. Where it doesn't reach the phonons' energy, the parabola is fitted where it comes nearest to that, and is rough. In the coupling, a split-off band counts by its Boltzmann factor at 300 K, or is left out if it's over 0.04 eV away and flat in some direction. A polaron's mass is the conductivity mass times the factor that Feynman's whole solution gives for the ellipsoid that best fits its band.", "With so narrow a calculated gap, ε∞ and a light band's mass can be far off, and the polarons' values with them.", "Spin–orbit coupling may invert the bands, and these values, which leave it out, could then be far off.", "The remaining notes are on the crystal's structure and ground state.", "In r²SCAN+rVV10, a gap as narrow as this crystal's is often half the real one, or less."]}, "run_times": {"this_property": ["r²SCAN+rVV10 finite-difference Γ-point phonons with their ground state (8 atoms, 200 k-points): 85 s on 16 vCPUs (AMD EPYC).", "r²SCAN DFPT permittivity and Born charges with their ground state (8 atoms, 200 k-points, further k-points of its own for the field's response): 3.4 min on 4 vCPUs (Intel Xeon 6975P-C).", "r²SCAN+rVV10 single point with band energies, 4 runs (8 atoms, 147 k-points): from 10 s (bands at 4 k-points) to 21 s (bands at 49 k-points) on 4 vCPUs (AMD EPYC), summing to 52 s.", "Together these used 40 vCPU-minutes."]}}